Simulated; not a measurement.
{"formula": "CaCu3Si2", "space_group": "C2/m", "property": "Bader charges", "method": {"name": "r²SCAN, with Bader's analysis of the density", "program": "our DFT code", "known_error": "In our tests on over 100 crystals, our DFT code's and VASP's mean charges of an element differed by 0.01 e in the median, and by about 0.3 e at most, in perchlorates, where our DFT code's match a calculation with all the electrons."}, "notes": ["Sites are numbered by element in the order of the structure's list, and are given only where an element's atoms differ by 0.05 e or more.", "A Bader charge is not an oxidation state: in a salt it's usually smaller, and in an alloy it also counts how the atoms share the space.", "Our own script averages the atoms' charges, and gives any maximum of the density on a bond between two like atoms of a non-metal or metalloid to those atoms.", "Electrons between the atoms, as in an electride, count as an atom's unless the density has a maximum there."], "values": {"mean_charges_e": {"Ca": 1.39, "Cu": -0.21, "Si": -0.38}, "charges_of_unlike_sites_e": {"Si1": -0.42, "Si2": -0.35}, "mean_basin_volumes_Å3": {"Ca": 13.6, "Cu": 14.0, "Si": 19.3}}, "structure": {"cell": {"a": 14.869, "b": 3.895, "c": 7.121, "beta": 114.17}, "sites": [["Ca", "4i", 0.1538, 0, 0.0711], ["Cu", "4i", 0.0338, 0, 0.3647], ["Cu", "4i", 0.3173, 0, 0.5581], ["Cu", "4i", 0.4087, 0, 0.3361], ["Si", "4i", 0.1855, 0, 0.6625], ["Si", "4i", 0.4809, 0, 0.8236]], "relaxed_in": "r²SCAN", "starting_structure": "a calculated one from the Alexandria database"}, "ground_state": {"method": "r²SCAN", "program": "our DFT code", "energy_above_hull_meV_per_atom": 57, "magnetic_order": "none"}, "run_times": {"this_property": ["Our DFT code, r²SCAN single point with Bader charges (12 atoms, 525 k-points): 23 s on 16 vCPUs (AMD EPYC)."]}}